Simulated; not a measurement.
{"formula": "K2AgCuCl6", "space_group": "C2/m", "property": "electric field gradients and quadrupole couplings", "method": {"name": "r²SCAN+U+rVV10 (U = 3 eV on Cu)", "program": "dft", "known_error": "In our tests on 74 crystals, none a known magnet or with a U, 83 quadrupole couplings lay typically 10% from the measured ones, but small ones can be far off, and in four salts with nearly degenerate d orbitals Fe's Mössbauer splittings were mostly 1.6 to 3 times too large."}, "notes": ["The gradients are for atoms at rest. Vzz is the tensor's principal value of largest size. A coupling is the size of eQVzz/h, for the isotope's tabulated quadrupole moment Q (Stone, IAEA, INDC(NDS)-0833, 2021). A site's number counts its element's sites in the structure's order.", "The gradients are those of the magnetic state, whose order, uneven filling of the orbitals or slight distortion can give a site a gradient or an asymmetry that the structure's symmetry forbids. Where it makes a site's atoms differ, the largest is given. An NQR line leaves out the hyperfine field of that order, which would split it.", "The remaining notes are on the crystal's structure and ground state.", "r²SCAN+U+rVV10 can choose the wrong magnetic order, or give one to a crystal that really has none."], "caution": "Some of these results are doubtful; see the notes after them.", "values": {"sites": {"K": {"Vzz_1e21_V_per_m2": -0.69, "asymmetry": 0.63, "isotope": "39K", "quadrupole_coupling_size_MHz": 1.0, "highest_NQR_line_MHz": 0.532}, "Ag": {"Vzz_1e21_V_per_m2": -2.91, "asymmetry": 0.84}, "Cu": {"Vzz_1e21_V_per_m2": -9.45, "asymmetry": 0.03, "Vzz_axis": "at 90° to its shortest bond (to Cl)", "isotope": "63Cu", "quadrupole_coupling_size_MHz": 50.3, "highest_NQR_line_MHz": 25.1}, "Cl1": {"Vzz_1e21_V_per_m2": 17.5, "asymmetry": 0.08, "isotope": "35Cl", "quadrupole_coupling_size_MHz": 34.6, "highest_NQR_line_MHz": 17.3}, "Cl2": {"Vzz_1e21_V_per_m2": 18.6, "asymmetry": 0.05, "isotope": "35Cl", "quadrupole_coupling_size_MHz": 36.7, "highest_NQR_line_MHz": 18.4}, "Cl3": {"Vzz_1e21_V_per_m2": 21.7, "asymmetry": 0.07, "isotope": "35Cl", "quadrupole_coupling_size_MHz": 42.8, "highest_NQR_line_MHz": 21.4}}}, "structure": {"cell": {"a": 9.515, "b": 10.094, "c": 6.808, "beta": 132.99}, "sites": [["K", "4g", 0, 0.2529, 0], ["Ag", "2c", 0, 0, 0.5], ["Cu", "2d", 0, 0.5, 0.5], ["Cl", "4h", 0, 0.2746, 0.5], ["Cl", "4i", 0.1968, 0, 0.979], ["Cl", "4i", 0.3019, 0, 0.5854]], "relaxed_in": "r²SCAN+U+rVV10 (U = 3 eV on Cu)", "starting_structure": "a calculated one from the Alexandria database"}, "ground_state": {"method": "r²SCAN+U+rVV10", "program": "dft", "energy_above_hull_meV_per_atom": 21, "magnetic_order": "antiferromagnetic"}, "notes_on_the_results": {"notes": ["By Löwdin's projections, Cu's d orbitals hold 9.49 electrons, and dxy + dx²−y² − (dxz + dyz)/2 − dz² is −0.36, with z along the axis of Vzz. These counts move charge from anions to cations, so they compare only between sites with like neighbours, and to about 0.03 electron. A positive imbalance makes Vzz more positive, but uneven p orbitals, which aren't counted, often outweigh it.", "At K, Ag, Cl1, Cl2 and Cl3, a coarser mesh of k-points may change the gradient by up to a quarter, or by 0.04 × 10²¹ V/m² where it is small.", "Where the asymmetry is near 1, Vzz's sign and axis say little.", "The remaining notes are on the crystal's structure and ground state.", "Against the structure on which the magnetic orders were first compared, the lowest one's relaxation strains the crystal by up to 2.6% and shifts atoms by up to 0.10 Å.", "The electrons with a U may settle in several states, and this is the lowest that a search found in this cell.", "The crystal comes out as a metal with its U, which suits insulators: a U favours moments, and an order of charges or orbitals that would open a gap can be missed."]}, "run_times": {"this_property": ["r²SCAN+U+rVV10 single point with electric field gradients, 2 runs (20 atoms, spin-polarised): 53 s (405 k-points) and 1.8 min (192 k-points) on 16 vCPUs.", "r²SCAN+U+rVV10 single point (20 atoms, 196 k-points, spin-polarised): 2.8 min on 16 vCPUs (Intel Xeon).", "Together these used 88 vCPU-minutes."]}}